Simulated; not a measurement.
{"formula": "BaCr2O7", "space_group": "C2/c", "property": "electric field gradients and quadrupole couplings", "method": {"name": "r²SCAN", "program": "dft", "known_error": "In our tests on 74 crystals, 83 quadrupole couplings of various elements lay typically 10% from the measured ones, and within 25% four times in five, though small ones can be far off."}, "notes": ["The gradients are for atoms at rest. Vzz is the tensor's principal value of largest size. A coupling is the size of eQVzz/h, for the isotope's tabulated quadrupole moment Q (Stone, IAEA, INDC(NDS)-0833, 2021). A site's number counts its element's sites in the structure's order.", "The remaining notes are on the crystal's structure and ground state.", "In a chromate or an alkali metal's vanadate, the gap in r²SCAN can be too wide, as four were by 15 to 23% in our tests."], "caution": "Some of these results are doubtful; see the notes after them.", "structure": {"cell": {"a": 16.26, "b": 16.597, "c": 9.522, "beta": 92.77}, "sites": [["Ba", "4e", 0, 0.0378, 0.25], ["Ba", "4e", 0, 0.4572, 0.25], ["Ba", "8f", 0.2055, 0.2557, 0.2148], ["Cr", "8f", 0.0635, 0.1908, 0.9395], ["Cr", "8f", 0.082, 0.3264, 0.5402], ["Cr", "8f", 0.1712, 0.0796, 0.5009], ["Cr", "8f", 0.1935, 0.4416, 0.9935], ["O", "8f", 0.0257, 0.2465, 0.6073], ["O", "8f", 0.0414, 0.4119, 0.5783], ["O", "8f", 0.0607, 0.1692, 0.1049], ["O", "8f", 0.0653, 0.1107, 0.8476], ["O", "8f", 0.0806, 0.3199, 0.37], ["O", "8f", 0.0961, 0.0227, 0.545], ["O", "8f", 0.1366, 0.1375, 0.3748], ["O", "8f", 0.1372, 0.4021, 0.1121], ["O", "8f", 0.1382, 0.4768, 0.8647], ["O", "8f", 0.1447, 0.245, 0.9197], ["O", "8f", 0.1742, 0.3179, 0.6052], ["O", "8f", 0.2087, 0.1291, 0.633], ["O", "8f", 0.2439, 0.1249, 0.0603], ["O", "8f", 0.2473, 0.0195, 0.4298]], "relaxed_in": "r²SCAN", "starting_structure": "a measured one from the Crystallography Open Database"}, "values": {"sites": {"Ba1": {"Vzz_1e21_V_per_m2": 11.4, "asymmetry": 0.42, "isotope": "137Ba", "quadrupole_coupling_size_MHz": 65.1, "highest_NQR_line_MHz": 33.5}, "Ba2": {"Vzz_1e21_V_per_m2": 8.46, "asymmetry": 0.83, "isotope": "137Ba", "quadrupole_coupling_size_MHz": 48.3, "highest_NQR_line_MHz": 26.8}, "Ba3": {"Vzz_1e21_V_per_m2": 5.36, "asymmetry": 0.81, "isotope": "137Ba", "quadrupole_coupling_size_MHz": 30.6, "highest_NQR_line_MHz": 16.9}, "Cr1": {"Vzz_1e21_V_per_m2": 2.73, "asymmetry": 0.92, "isotope": "53Cr", "quadrupole_coupling_size_MHz": 9.89, "highest_NQR_line_MHz": 5.6}, "Cr2": {"Vzz_1e21_V_per_m2": 2.78, "asymmetry": 0.89, "isotope": "53Cr", "quadrupole_coupling_size_MHz": 10.1, "highest_NQR_line_MHz": 5.66}, "Cr3": {"Vzz_1e21_V_per_m2": -3.14, "asymmetry": 0.98, "isotope": "53Cr", "quadrupole_coupling_size_MHz": 11.4, "highest_NQR_line_MHz": 6.53}, "Cr4": {"Vzz_1e21_V_per_m2": 3.3, "asymmetry": 0.44, "isotope": "53Cr", "quadrupole_coupling_size_MHz": 12.0, "highest_NQR_line_MHz": 6.17}, "O1": {"Vzz_1e21_V_per_m2": 6.51, "asymmetry": 0.28, "Vzz_axis": "at 20° to its shortest bond (to Cr)", "isotope": "17O", "quadrupole_coupling_size_MHz": 4.03, "highest_NQR_line_MHz": 1.19}, "O2": {"Vzz_1e21_V_per_m2": -4.17, "asymmetry": 0.49, "Vzz_axis": "at 84° to its shortest bond (to Cr)", "isotope": "17O", "quadrupole_coupling_size_MHz": 2.58, "highest_NQR_line_MHz": 0.742}, "O3": {"Vzz_1e21_V_per_m2": -4.16, "asymmetry": 0.56, "Vzz_axis": "at 84° to its shortest bond (to Cr)", "isotope": "17O", "quadrupole_coupling_size_MHz": 2.58, "highest_NQR_line_MHz": 0.733}, "O4": {"Vzz_1e21_V_per_m2": -3.8, "asymmetry": 0.71, "Vzz_axis": "at 89° to its shortest bond (to Cr)", "isotope": "17O", "quadrupole_coupling_size_MHz": 2.35, "highest_NQR_line_MHz": 0.654}, "O5": {"Vzz_1e21_V_per_m2": -4.51, "asymmetry": 0.58, "Vzz_axis": "at 87° to its shortest bond (to Cr)", "isotope": "17O", "quadrupole_coupling_size_MHz": 2.79, "highest_NQR_line_MHz": 0.791}, "O6": {"Vzz_1e21_V_per_m2": -4.15, "asymmetry": 0.55, "Vzz_axis": "at 86° to its shortest bond (to Cr)", "isotope": "17O", "quadrupole_coupling_size_MHz": 2.57, "highest_NQR_line_MHz": 0.732}, "O7": {"Vzz_1e21_V_per_m2": -3.9, "asymmetry": 0.86, "Vzz_axis": "at 86° to its shortest bond (to Cr)", "isotope": "17O", "quadrupole_coupling_size_MHz": 2.41, "highest_NQR_line_MHz": 0.653}, "O8": {"Vzz_1e21_V_per_m2": -4.08, "asymmetry": 0.81, "Vzz_axis": "at 88° to its shortest bond (to Cr)", "isotope": "17O", "quadrupole_coupling_size_MHz": 2.53, "highest_NQR_line_MHz": 0.689}, "O9": {"Vzz_1e21_V_per_m2": -4.14, "asymmetry": 0.58, "Vzz_axis": "at 87° to its shortest bond (to Cr)", "isotope": "17O", "quadrupole_coupling_size_MHz": 2.57, "highest_NQR_line_MHz": 0.727}, "O10": {"Vzz_1e21_V_per_m2": -4.16, "asymmetry": 0.54, "Vzz_axis": "at 84° to its shortest bond (to Cr)", "isotope": "17O", "quadrupole_coupling_size_MHz": 2.57, "highest_NQR_line_MHz": 0.734}, "O11": {"Vzz_1e21_V_per_m2": -3.73, "asymmetry": 0.81, "Vzz_axis": "at 85° to its shortest bond (to Cr)", "isotope": "17O", "quadrupole_coupling_size_MHz": 2.31, "highest_NQR_line_MHz": 0.629}, "O12": {"Vzz_1e21_V_per_m2": -3.97, "asymmetry": 0.61, "Vzz_axis": "at 89° to its shortest bond (to Cr)", "isotope": "17O", "quadrupole_coupling_size_MHz": 2.46, "highest_NQR_line_MHz": 0.694}, "O13": {"Vzz_1e21_V_per_m2": -4.07, "asymmetry": 0.59, "Vzz_axis": "at 86° to its shortest bond (to Cr)", "isotope": "17O", "quadrupole_coupling_size_MHz": 2.52, "highest_NQR_line_MHz": 0.713}, "O14": {"Vzz_1e21_V_per_m2": 5.99, "asymmetry": 0.65, "Vzz_axis": "at 24° to its shortest bond (to Cr)", "isotope": "17O", "quadrupole_coupling_size_MHz": 3.71, "highest_NQR_line_MHz": 1.04}}}, "ground_state": {"method": "r²SCAN", "program": "dft", "energy_above_hull_meV_per_atom": 0, "magnetic_order": "none"}, "notes_on_the_results": {"notes": ["By Löwdin's projections, O1's p orbital along the axis of Vzz holds 1.50 electrons, and the two across it 1.66 each on average; O14's p orbital along the axis of Vzz holds 1.50 electrons, and the two across it 1.65 each on average; O5's p orbital along the axis of Vzz holds 1.65 electrons, and the two across it 1.52 each on average. These counts move charge from anions to cations, so they compare only between sites with like neighbours, and to about 0.03 electron. In our tests an imbalance of under 0.2 electron followed the gradient poorly.", "Where the asymmetry is near 1, Vzz's sign and axis say little."]}, "run_times": {"this_property": ["r²SCAN single point with electric field gradients (80 atoms, 30 k-points): 62 s on 16 vCPUs (AMD EPYC).", "r²SCAN single point (80 atoms, 30 k-points): 1.8 min on 16 vCPUs (AMD EPYC).", "Together these used 45 vCPU-minutes."]}}